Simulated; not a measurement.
{"formula": "CsLiHgTe2", "space_group": "I-4m2", "property": "point defect", "of": {"defect": "Li on Hg's site"}, "method": {"name": "r²SCAN+rVV10 supercell at one k-point, searched from several starting structures in PBEsol, corrected for its size, and set against HSE06's band edges", "program": "VASP 6.6.1, with our DFT code for the band edges and the permittivity, and pydefect 0.10.1 for the correction"}, "notes": ["Charges from +1 to −1 were calculated, in a supercell of 50 atoms whose images lie 10.7 Å apart. There, at one mean-value k-point, away from Γ, VASP relaxed ten defect structures with PBEsol, and then, with r²SCAN+rVV10, the best at each charge that the defect held. A relaxation stops, often at its first step in the second functional, once it is predicted to gain under 4 meV more in the first or 8 meV in the second, and that gain is counted. One that runs out of steps may have up to 50 meV left. The size correction (after Kumagai and Oba) uses a static permittivity of 10.1 to 13.8 by axis.", "The remaining notes are on the crystal's structure and ground state.", "Without spin–orbit coupling, a narrow gap in r²SCAN+rVV10 of a compound of Sb, Te, Hg or Tl can be too wide as well as too narrow.", "With spin–orbit coupling a gap in r²SCAN+rVV10 is usually too narrow, so it needn't be nearer the real one than the gap without."], "caution": "Some of these results are doubtful; see the notes after them.", "structure": {"cell": {"a": 4.621, "c": 15.528}, "sites": [["Cs", "2a", 0, 0, 0], ["Li", "2c", 0, 0.5, 0.25], ["Hg", "2d", 0, 0.5, 0.75], ["Te", "4e", 0, 0, 0.3593]], "relaxed_in": "r²SCAN+rVV10", "starting_structure": "a guess, made by putting other elements into another crystal's structure, and relaxing or resizing it with learned potentials"}, "values": {"host_band_gap_eV": 1.5, "stable_charges": [1, -1], "further_charges_may_be_stable": true, "transition_levels": [{"charges": "+1/-1", "above_valence_band_eV": 0.05, "below_conduction_band_eV": 1.45}], "formation_energy_with_fermi_level_at_valence_band_top_eV": {"+1": 0.59, "-1": 0.69}, "formation_energy_with_fermi_level_in_mid_gap_eV": -0.06, "growth_for_these_energies": {"favours_the_defect": "most", "chemical_potentials_from_elements_at_0_K_eV": {"Li": -1.66, "Hg": -0.54}, "in_equilibrium_with": ["solid Li₂Te from the Materials Project", "solid Cs₂Te₂ from the Materials Project"]}, "opposite_growth": {"chemical_potentials_from_elements_at_0_K_eV": {"Li": -1.78, "Hg": 0.0}, "in_equilibrium_with": ["elemental Hg", "solid Cs₂Hg₃Te₄ (structure by analogy)"], "adds_to_formation_energy_eV": 0.66}}, "ground_state": {"method": "r²SCAN+rVV10", "program": "our DFT code", "energy_above_hull_meV_per_atom": 0, "magnetic_order": "none"}, "notes_on_the_results": {"notes": ["Aligned by the mean electrostatic potential, HSE06's valence-band top lies 0.23 eV below r²SCAN+rVV10's, and its conduction-band bottom 0.17 eV above r²SCAN+rVV10's, whose gap is 1.10 eV with the supercell's settings. These values leave out spin–orbit coupling, which narrows the ground state's gap by 0.22 eV. Unless it is said below, a deep level stays put while those edges move, so its depth changes by that edge's shift.", "The level (+1/−1) takes more than one electron at once, but there the charge 0 lies 0.01 eV higher by a hydrogen-like estimate, so near that a negative U isn't shown.", "At a charge of −1, it has 4 Te at 2.82 Å and 4 Li at 3.21 Å, where Hg had 4 Te at 2.87 Å and 4 Li at 3.27 Å. At a charge of +1, it has 4 Te at 2.67 to 2.72 Å and 4 Li at 3.19 to 3.22 Å, where Hg had 4 Te at 2.87 Å and 4 Li at 3.27 Å, and lies 0.8 Å off the site, and 2 Te atoms have moved 0.9 Å towards the defect's site, and two Te have formed a bond of 2.89 Å.", "With the Fermi level less than 0.81 eV below the conduction-band bottom its energy is below zero, so it would form until it had pushed the Fermi level back.", "The level (+1/−1) lies so near the valence-band top that the charge +1 may not be stable. This Li has no valence electron left to give once the defect's charge is −1, so at +1 the further holes are on the host's atoms. Only the nearest neighbours are listed, so longer bonds may be left out.", "The remaining notes are on the crystal's structure and ground state.", "Learned potentials relaxed some other structures of this formula and put them higher, and DFT didn't calculate them, so one may still be lower."], "on_the_method": {"known_error": "This sort of defect wasn't checked systematically, but donors' levels deeper than 0.1 eV were 0.4 eV from measured ones on average, and anion vacancies' 0.6 eV; formation energies were 0.5 eV off for Schottky and Frenkel pairs, nearly all in halides, and a like calculation of neutral oxygen vacancies was 0.8 eV off."}}, "run_times": {"this_property": ["Our DFT code, r²SCAN single point, 2 runs (5 atoms): 5 s (75 k-points) and 7 s (243 k-points) on 4 vCPUs (Intel Xeon).", "Our DFT code, r²SCAN single point with band energies, 3 runs (5 atoms): from 9 s (75 k-points, bands at 3 k-points) to 16 s (75 k-points, bands at 54 k-points) on 4 vCPUs (Intel Xeon), summing to 36 s.", "Our DFT code, HSE06 single point (5 atoms, 147 k-points): 51 s on 16 vCPUs (Intel Xeon).", "Our DFT code, r²SCAN DFPT Γ-point phonons, permittivity and Born charges with their ground state (5 atoms, 147 k-points, 588-point k-mesh for the density and further k-points of its own for the field's response): 61 s on 16 vCPUs (Intel Xeon).", "pydefect, finite-size charge corrections, 9 runs: 2 to 3 s each on 4 vCPUs (AMD EPYC), summing to 25 s.", "Its runs, timed or not, include those on the perfect crystal, and any on an element, but not those behind its hull of competing phases."]}}